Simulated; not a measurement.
{"formula": "Ga7AlAs8", "space_group": "F-43m", "property": "a dopant's or impurity's charge states, levels and formation energy", "of": {"defect": "Sn on As's site", "site": ["As", "16e", 0.875, 0.875, 0.875]}, "series": ["Guests on As's site in Ga7AlAs8 (F-43m)", "Sn on As's site in different crystals"], "results": {"r²SCAN": {"method": {"name": "r²SCAN supercell at one k-point, searched from several starting structures in PBEsol, corrected for its size, and set against HSE06's band edges, with the energies of the states that are stable or nearly so from a larger supercell of 128 atoms at four k-points", "program": "VASP 6.6.1 for the supercells and the alignment of the band edges, and our DFT code for the host's permittivities, gap in HSE06 and competing phases, with our own scripts for the search, the relaxations and the size correction", "known_error": "As it's run here, 23 levels of single acceptors were 0.20 eV from measured ones on average, or 48% of their mean depth, and mostly too deep. It gave no value for 1 more, which may be the harder ones. The tests of the method as it's run here weren't blind: the calculation, and our rules for which values count, were refined after results on those cases had been seen, though nothing was fitted to them. With earlier builds and no larger supercell, a blind test missed our pass mark on 15 acceptors, whose depths were 0.20 eV from measured ones on average (75% of the mean depth), and mostly too large. Formation energies were checked only for 8 interstitial 3d metals in Si, and were 0.43 eV (16%) from measured ones on average, and mostly too low.", "formation_energies": "They are VASP's, all shifted by under 0.01 eV, which is our DFT code's difference from it on single points at a charge of −1, each with its own elements. That is because VASP's PAW files here are lighter."}, "values": {"host_band_gap_in_HSE06_eV": 1.48, "stable_charges": [0, -1], "transition_levels": [{"charges": "0/-1", "above_valence_band_eV": 0.3, "below_conduction_band_eV": 1.19}], "formation_energy_with_fermi_level_at_valence_band_top_eV": {"0": 1.28, "-1": 1.57}, "formation_energy_with_fermi_level_in_mid_gap_eV": 0.83, "growth_for_these_energies": {"favours_the_defect": "most", "chemical_potentials_from_elements_at_0_K_eV": {"Sn": 0.0, "As": -0.9}, "in_equilibrium_with": ["elemental Ga", "elemental Sn", "solid GaAs from the Materials Project"]}, "unpaired_electrons": {"0": 1, "-1": 0}}, "bader_charges": {"method": "Bader's partition of r²SCAN's density in our DFT code, on VASP's structures and spins, in units of e. They are usually much smaller than formal charges.", "by_the_cell's_charge": {"0": {"guest": -0.07, "atom_that_it_replaces": -0.77, "nearest_neighbours": [{"element": "Ga", "count": 4, "mean_charge": 0.56, "in_the_perfect_crystal": 0.77}]}, "−1": {"guest": -0.11, "atom_that_it_replaces": -0.77, "nearest_neighbours": [{"element": "Ga", "count": 4, "mean_charge": 0.54, "in_the_perfect_crystal": 0.77}]}}}, "second_code": {"method": "Our DFT code repeated the stable states in r²SCAN as single points on VASP's structures and spins, with its own PAW files and its own energies of the elements. It then searched each for a lower electronic state, with the spin free and the atoms held. The structures, the band edges, any change in a larger supercell and any hydrogen-like estimate are taken from the first calculation, so those aren't checked.", "levels_above_valence_band": {"(0/−1)": {"VASP_eV": 0.3, "dft_eV": 0.3, "difference_as_percent_of_the_gap": 0.1}}, "formation_energy_from_the_elements_in_mid_gap": {"VASP_eV": 1.74, "dft_eV": 1.74, "difference_as_percent": -0.2}, "search_by_charge": {"0": "It found no state more than 0.05 eV lower.", "−1": "It found no state more than 0.05 eV lower."}}}, "HSE06": {"method": {"name": "HSE06 supercell at one k-point, with the atoms relaxed from where r²SCAN left them after a search in PBEsol, and corrected for its size, with r²SCAN's changes of energy in a larger supercell of 128 atoms at four k-points", "program": "Our DFT code, after the semilocal runs in VASP 6.6.1, with our own scripts for the search, the relaxations and the size correction", "known_error": "As it's run here, 22 levels of single acceptors were 0.12 eV from measured ones on average, or 29% of their mean depth. It gave no value for 2 more, which may be the harder ones. The tests of the method as it's run here weren't blind: the calculation, and our rules for which values count, were refined after results on those cases had been seen, though nothing was fitted to them."}, "values": {"host_band_gap_eV": 1.48, "stable_charges": [0, -1], "further_charges_may_be_stable": true, "transition_levels": [{"charges": "0/-1", "above_valence_band_eV": 0.42, "below_conduction_band_eV": 1.07, "doubt": "Its hole may be widely spread, which in so small a cell makes it too deep"}]}}, "DD-RSH-CAM": {"method": {"name": "DD-RSH-CAM supercell at one k-point, with the atoms relaxed from where r²SCAN left them after a search in PBEsol, and corrected for its size, with r²SCAN's changes of energy in a larger supercell of 128 atoms at four k-points", "program": "Our DFT code, after the semilocal runs in VASP 6.6.1, with our own scripts for the search, the relaxations and the size correction", "known_error": "As it's run here, 20 levels of single acceptors were 0.53 eV from measured ones on average, or 122% of their mean depth, and mostly too deep. We count that as a miss. It gave no value for 4 more, which may be the harder ones. The tests of the method as it's run here weren't blind: the calculation, and our rules for which values count, were refined after results on those cases had been seen, though nothing was fitted to them."}, "values": {"host_band_gap_eV": 1.71, "stable_charges": [0, -1], "further_charges_may_be_stable": true, "transition_levels": [{"charges": "0/-1", "above_valence_band_eV": 0.5, "below_conduction_band_eV": 1.21, "doubt": "Its hole may be widely spread, which in so small a cell makes it too deep"}]}}}, "agreement": "The functionals r²SCAN, HSE06 and DD-RSH-CAM agree that this defect can turn negative (an acceptor level), and that it is stable at a charge of 0 and −1. A level counts here however deep it is, and needn't dope the crystal. Further charges may be stable in HSE06 and DD-RSH-CAM. The one level that can be compared is (0/−1): r²SCAN, HSE06 and DD-RSH-CAM put it 20%, 28% and 29% of the way up their gaps, and differ by 9% of the gap. These results aren't independent: the hybrids start from r²SCAN's structures and spins, or from each other's, and try no other charge, and r²SCAN takes HSE06's band edges.", "formation_energy_from_the_elements_in_mid_gap": {"about": "The guest comes from its element at 0 K, and any atom that it replaces returns to its own, so no compound limits their chemical potentials. The Fermi level is in the middle of HSE06's gap, and each method has its own lowest charge there. The elements have r²SCAN's structures and magnetic orders in each method, but for weak moments and moves worth under 0.05 eV, and any change that r²SCAN found in a larger supercell is added in each. Unless it's noted otherwise, the r²SCAN and rev-vdW-DF2 values are VASP's, shifted by our DFT code's difference from it on single points in r²SCAN. The HSE06 value comes from the same code and supercells as its levels, with no dispersion forces. The rev-vdW-DF2 value comes from single points in VASP on r²SCAN's structures and spins, at each charge within 0.5 eV of the lowest in r²SCAN. HSE06's and rev-vdW-DF2's formation energies haven't been checked against measurements.", "r²SCAN": {"program": "VASP, shifted towards our DFT code", "charge": -1, "energy_eV": 1.74}, "HSE06": {"program": "our DFT code", "charge": -1, "energy_eV": 1.85, "by_charge_with_fermi_level_at_valence_band_top_eV": {"0": 2.17, "−1": 2.59}}, "rev-vdW-DF2": {"program": "VASP, shifted towards our DFT code", "charge": -1, "energy_eV": 1.58}, "agreement": {"on_the_sign": "they agree", "spread_eV": 0.27, "spread_as_percent_of_the_mean_size": 16}}, "explaining_quantities": {"about": "These are for the first supercell, and the charges that came out stable, except those whose energy is only an estimate. Each functional relaxes from the last one's structure, and stops once it's predicted to gain under 8 meV more (16 in r²SCAN, after its first step), so distances may be a few hundredths of an Å off its own minimum, or still the last one's. One k-point can split bonds that should be equal, by as much as 6% for a soft centre in a narrow gap, and so a splitting of that size doesn't show a real distortion. A guest's move off its site may be false too. Orbitals are Kohn–Sham ones at the supercell's one k-point, which misses the band edges, and count from that functional's own valence-band top with no correction for the cell's charge, so they aren't transition levels. The nearest atoms needn't all be bonded.", "host_band_edges_on_r²SCAN's_structure_with_the_mean_potentials_aligned": {"r²SCAN": {"valence_band_top_eV": 0.0, "conduction_band_bottom_eV": 1.06}, "HSE06": {"valence_band_top_eV": -0.17, "conduction_band_bottom_eV": 1.31}}, "host_static_permittivity_in_r²SCAN_principal_values": [13.1, 13.1, 13.1], "r²SCAN": {"moments_and_shares": "within VASP's atomic spheres", "nearest_atoms_of_the_replaced_atom_Å": {"Ga": [2.45, 2.46, 2.46, 2.46]}, "by_charge": {"0": {"no_atom_moved_in_this_functional": true, "nearest_atoms_Å": {"Ga": [2.53, 2.54, 2.54, 2.61]}, "guest_off_its_site_Å": 0.03, "largest_move_of_a_host_atom_Å": 0.14, "the_cell's_moment_μB": 1, "moment_on_the_guest_μB": 0.14, "highest_filled_orbital": {"eV": 0.04, "percent_on_the_guest": 16}, "lowest_empty_orbital": {"eV": 0.25, "percent_on_the_guest": 19}}, "-1": {"no_atom_moved_in_this_functional": true, "nearest_atoms_Å": {"Ga": [2.52, 2.52, 2.52, 2.53]}, "guest_off_its_site_Å": 0.02, "largest_move_of_a_host_atom_Å": 0.08, "the_cell's_moment_μB": 0, "highest_filled_orbital": {"eV": 0.11, "percent_on_the_guest": 16}, "lowest_empty_orbital": {"eV": 1.62, "percent_on_the_guest": 1}}}}, "HSE06": {"moments_and_shares": "Hirshfeld's and Voronoi's, in our DFT code", "nearest_atoms_of_the_replaced_atom_Å": {"Ga": [2.45, 2.46, 2.46, 2.46]}, "by_charge": {"+1": {"is_settled": false, "nearest_atoms_Å": {"Ga": [2.56, 2.66, 2.66, 2.66]}, "guest_off_its_site_Å": 0.04, "largest_move_of_a_host_atom_Å": 0.19, "the_cell's_moment_μB": 2, "moment_on_the_guest_μB": 0.47, "highest_filled_orbital": {"eV": -0.07, "percent_on_the_guest": 10}, "lowest_empty_orbital": {"eV": 0.51, "percent_on_the_guest": 20}}, "0": {"nearest_atoms_Å": {"Ga": [2.55, 2.56, 2.56, 2.66]}, "guest_off_its_site_Å": 0.04, "largest_move_of_a_host_atom_Å": 0.17, "the_cell's_moment_μB": 1, "moment_on_the_guest_μB": 0.23, "highest_filled_orbital": {"eV": 0.04, "percent_on_the_guest": 14}, "lowest_empty_orbital": {"eV": 0.56, "percent_on_the_guest": 20}}, "-1": {"no_atom_moved_in_this_functional": true, "nearest_atoms_Å": {"Ga": [2.52, 2.52, 2.52, 2.53]}, "guest_off_its_site_Å": 0.02, "largest_move_of_a_host_atom_Å": 0.08, "the_cell's_moment_μB": 0, "highest_filled_orbital": {"eV": 0.09, "percent_on_the_guest": 13}, "lowest_empty_orbital": {"eV": 2.03, "percent_on_the_guest": 1}}}}, "DD-RSH-CAM": {"moments_and_shares": "Hirshfeld's and Voronoi's, in our DFT code", "nearest_atoms_of_the_replaced_atom_Å": {"Ga": [2.46, 2.46, 2.46, 2.46]}, "by_charge": {"+1": {"is_settled": false, "nearest_atoms_Å": {"Ga": [2.56, 2.66, 2.66, 2.66]}, "guest_off_its_site_Å": 0.04, "largest_move_of_a_host_atom_Å": 0.2, "the_cell's_moment_μB": 2, "moment_on_the_guest_μB": 0.47, "highest_filled_orbital": {"eV": -0.05, "percent_on_the_guest": 11}, "lowest_empty_orbital": {"eV": 0.61, "percent_on_the_guest": 20}}, "0": {"nearest_atoms_Å": {"Ga": [2.56, 2.57, 2.57, 2.66]}, "guest_off_its_site_Å": 0.04, "largest_move_of_a_host_atom_Å": 0.17, "the_cell's_moment_μB": 1, "moment_on_the_guest_μB": 0.23, "highest_filled_orbital": {"eV": 0.08, "percent_on_the_guest": 15}, "lowest_empty_orbital": {"eV": 0.67, "percent_on_the_guest": 20}}, "-1": {"nearest_atoms_Å": {"Ga": [2.54, 2.54, 2.54, 2.54]}, "guest_off_its_site_Å": 0.02, "largest_move_of_a_host_atom_Å": 0.09, "the_cell's_moment_μB": 0, "highest_filled_orbital": {"eV": 0.14, "percent_on_the_guest": 15}, "lowest_empty_orbital": {"eV": 2.14, "percent_on_the_guest": 0}}}}}, "structure": {"host": {"relaxed_in": "r²SCAN", "relaxed_by": "our DFT code", "cell": {"a": 11.34}, "sites": [["Ga", "4a", 0, 0, 0], ["Ga", "24g", 0.0002, 0.25, 0.25], ["Al", "4b", 0.5, 0.5, 0.5], ["As", "16e", 0.3751, 0.3751, 0.3751], ["As", "16e", 0.875, 0.875, 0.875]], "starting_structure": "an ordered model of a disordered alloy, made by putting other elements into a structure from the Materials Project or the Crystallography Open Database and relaxing it with the learned potential PET-OMat"}, "defect_in_r²SCAN": {"supercell_vectors_Å": [[0.0, 11.34, 0.0], [-11.34, 0.0, 0.0], [0.0, 0.0, 11.34]], "the_16_nearest_atoms_from_the_guest_by_charge_Å": {"0": [["Ga", -1.45, -1.45, 1.49], ["Ga", 1.53, -1.46, -1.42], ["Ga", -1.46, 1.53, -1.42], ["Ga", 1.51, 1.51, 1.5], ["As", -2.84, 0.02, -2.82], ["As", 0.02, -2.84, -2.82], ["As", -2.85, -2.85, 0.04], ["As", 2.87, 0.0, -2.84], ["As", 0.0, 2.87, -2.84], ["As", 0.0, -2.85, 2.88], ["As", -2.85, 0.0, 2.88], ["As", 2.86, 0.0, 2.87], ["As", 0.0, 2.86, 2.87], ["As", 2.87, 2.87, 0.02], ["As", 2.88, -2.88, 0.03], ["As", -2.88, 2.88, 0.03]], "-1": [["Ga", 1.44, 1.44, 1.49], ["Ga", 1.45, -1.48, -1.44], ["Ga", -1.48, 1.45, -1.44], ["Ga", -1.46, -1.46, 1.46], ["As", 2.84, 2.84, 0.03], ["As", 2.84, -0.03, -2.84], ["As", -0.03, 2.85, -2.84], ["As", -2.87, 0.0, -2.85], ["As", 0.0, -2.87, -2.85], ["As", -0.02, -2.86, 2.87], ["As", 2.84, -2.88, 0.01], ["As", -2.87, -0.02, 2.87], ["As", 2.86, 0.0, 2.88], ["As", -2.89, 2.85, 0.01], ["As", 0.0, 2.86, 2.88], ["As", -2.87, -2.87, 0.03]]}}}, "notes": {"on all the methods": ["Charges from +3 to −1 were calculated, in a supercell of 64 atoms whose images lie 11.3 Å apart. There, at one mean-value k-point, away from Γ, VASP relaxed 58 defect structures with PBEsol, and then, with r²SCAN, the best at each charge that the defect held. A relaxation stops, often at its first step in the second functional, once it is predicted to gain under 4 meV more in the first or 8 meV in the second (16 after its first step), and that gain is counted. One that runs out of steps may have up to 50 meV left. The size correction (after Kumagai and Oba) uses a static permittivity of 13.1. Of the structures in PBEsol, 16 began from random distortions on the reported site, at charges of +2, +1, 0 and −1. Where PBEsol left other forms near the best there, the lowest few were relaxed in r²SCAN too. That stage found no clearly lower state that is counted. Each of two sites of As had its own search through the charges. The numbers here are for the site As2, on which the defect costs least in r²SCAN, to within 0.05 eV, at a charge of 0.", "The levels on the other site are only for information, and are from r²SCAN's energies in the first supercell, counted from HSE06's valence-band top. On As1 it costs 0.20 eV more in mid-gap, and has (0/−1) at 0.26 eV.", "Only the nearest neighbours are listed, so longer bonds may be left out.", "An element's sites are numbered in the order in which the structure lists them.", "Every value leaves out spin–orbit coupling, which in r²SCAN narrows the host's gap by 0.10 eV (10%).", "The host was relaxed with its symmetry kept. On a coarser k-mesh that both codes took, VASP's gap with the supercell's PAW files differs from our DFT code's in HSE06 by −0.015 eV (−1.0%), and in DD-RSH-CAM by −0.066 eV (−3.8%). The conduction-band bottom is set by our DFT code's gap, so depths below it from VASP's cells would change by as much against VASP's own.", "DD-RSH-CAM's share of exact exchange comes from the electronic permittivity in r²SCAN, and wasn't made self-consistent. Fitted to the screening in the random-phase approximation on r²SCAN's bands, its inverse range is 1.20 Å⁻¹.", "The search can still miss a lower structure. In 91 settled defects of a random sample, twelve further random starting structures at each charge that they held lowered the least energy at some Fermi level by over 0.1 eV in 11, in r²SCAN's first supercell. The median of those falls was 0.4 eV (17% of the gap), and the largest 1.9 eV. Counting unstable charges too, 27 of 424 states fell by over 0.1 eV. This record's values include no such further random structures.", "To scale any error here, 0.1 eV is 6.7% of this crystal's gap in HSE06. The tests and other runs of ours that the methods' notes cite mostly used earlier builds of the programs."], "on r²SCAN": ["Aligned by the mean electrostatic potential, HSE06's valence-band top lies 0.17 eV below r²SCAN's, and its conduction-band bottom 0.25 eV above r²SCAN's, whose gap is 1.06 eV with the supercell's settings. Unless it is said below, a deep level stays put while those edges move, so its depth changes by that edge's shift.", "With r²SCAN, VASP also relaxed the states that are stable or nearly so in a larger supercell, of 128 atoms whose images lie 16.0 Å apart, and corrected them likewise. That changed their energies by +0.11 eV at +2, +0.14 eV at +1, 0.00 eV at 0 and +0.02 eV at −1. In that cell they and the perfect crystal were last relaxed with four k-points in place of one, which by itself changed their energies by up to 0.01 eV, except that a state with a trapped or a widely spread carrier kept one, and takes that change from a state without it. The results include those changes, while the structures and the relaxation that follows a capture are the first cell's. Any other charge takes the change of the nearest one that was repeated. Counting from the valence-band top, the first cell alone gave (0/−1) at 0.27 eV.", "At a charge of 0 the hole has a wide orbital made of the band's own states, so that hole's energy is counted from the valence-band top, and moves with it from r²SCAN to HSE06.", "At a charge of −1, it has 4 Ga at 2.53 Å, where As had 4 Ga at 2.46 Å. At a charge of 0, with one unpaired electron and 32% of the atoms' spin on one Sn and one Ga, it has 4 Ga at 2.53 to 2.61 Å, where As had 4 Ga at 2.46 Å.", "These energies put the crystal 2 meV per atom above its competing phases of other formulas, which is within the functional's error, so it is taken as level with them, which narrows the chemical potentials' range or fixes them.", "The following capture's numbers are only for information, and aren't settled, since a carrier has a wide orbital, which so small a cell confines. At a charge of 0 the defect can capture an electron from the conduction-band bottom, which frees 1.19 eV. The atoms then move, by 1.3 amu^½ Å in mass-weighted distance, and give 0.11 eV to phonons, so the emission peaks at 1.08 eV. By the forces that set off that motion, the phonons' mean energy is 28 meV, and so the Huang–Rhys factor is 3.7. That makes the band 0.13 eV wide at half its height in the cold, and 0.18 eV at 300 K. The two states' parabolas cross 2.8 eV up, which is the classical barrier to capture without light. Any error in HSE06's gap passes into these energies.", "With the Fermi level at the valence-band top, the formation energy is 2.00 eV at a charge of +3, 1.58 eV at +2 and 1.39 eV at +1. By these runs those charges are never stable, and in a larger cell the defect may not keep them.", "The chemical potentials rest on energies at 0 K in r²SCAN, by our DFT code, of the elements, the host and any competing phases, each relaxed within its symmetry and searched for lower magnetic states in small cells. Those phases were picked from lists of known and predicted crystals by earlier calculations and learned potentials' estimates, so one may have been missed. Unmeasured cells that seem to be only the host with a little of the guest weren't counted."], "on HSE06": ["Our DFT code then relaxed the perfect cell and six of the defect's structures in HSE06, on the same lattice. The perfect cell's atoms hardly moved. The valence-band top and the gap of 1.48 eV are HSE06's by our DFT code for the crystal's own cell, whose atoms were relaxed likewise, but on a k-mesh and with its symmetry kept. That hardly changed the gap.", "A carrier that is widely spread in r²SCAN isn't shown to be localised in the hybrid. In so small a cell such a hole's exchange with itself and the size correction tend to make its level too deep, and it may really be shallow.", "A charge of +1 isn't counted, since its last carriers may belong to the host, and stay near the defect only in so small a cell. But it may be a real state of the defect.", "At each structure's end our DFT code searched for a lower electronic state, with the net spin free. The atoms were held in that search, so it can miss a state that is lower only once they have moved. For the states that count it found none more than 0.03 eV lower.", "With r²SCAN, VASP also relaxed the states that are stable or nearly so in a larger supercell, of 128 atoms whose images lie 16.0 Å apart, and corrected them likewise. That changed their energies by +0.11 eV at +2, +0.14 eV at +1, 0.00 eV at 0 and +0.02 eV at −1. In that cell they and the perfect crystal were last relaxed with four k-points in place of one, which by itself changed their energies by up to 0.01 eV, except that a state with a trapped or a widely spread carrier kept one, and takes that change from a state without it. HSE06 wasn't run in that cell, and its energies at those charges are given the same changes. Any other charge takes the change of the nearest one that was repeated.", "As the Fermi level rises through the gap, the defect's charge seems to go from +1 to 0, then −1. (+1/0) isn't settled, and came out 0.01 eV above the valence-band top and 1.48 eV below the conduction-band bottom. (0/−1) lies 0.42 eV above the valence-band top and 1.07 eV below the conduction-band bottom.", "Counting from the valence-band top, the study from r²SCAN's energies, in the same gap, has (0/−1) at 0.30 eV.", "At a charge of −1, it has 4 Ga at 2.53 Å, where As had 4 Ga at 2.46 Å. At a charge of 0, with one unpaired electron and 36% of the atoms' spin on one Sn and one Ga, it has 4 Ga at 2.55 to 2.66 Å, where As had 4 Ga at 2.46 Å. At a charge of +1, with two unpaired electrons, it has 4 Ga at 2.56 to 2.66 Å, where As had 4 Ga at 2.46 Å.", "The defect's own relaxation in HSE06 gained 0.06 eV at +3, 0.04 eV at +2, 0.03 eV at +1, 0.01 eV at 0 and 0.00 eV at −1.", "The following capture's numbers are only for information, and aren't settled, since a carrier has a wide orbital, which so small a cell confines. At a charge of 0 the defect can capture an electron from the conduction-band bottom, which frees 1.07 eV. The atoms then move, by 1.8 amu^½ Å in mass-weighted distance, and give 0.19 eV to phonons, so the emission peaks at 0.88 eV. By the forces that set off that motion, the phonons' mean energy is 27 meV, and so the Huang–Rhys factor is 7.1. That makes the band 0.17 eV wide at half its height in the cold, and 0.24 eV at 300 K. The two states' parabolas cross 1.0 eV up, which is the classical barrier to capture without light. Any error in HSE06's gap passes into these energies."], "on DD-RSH-CAM": ["Our DFT code then relaxed the perfect cell and six of the defect's structures in DD-RSH-CAM, on the same lattice. The perfect cell's atoms moved by up to 0.01 Å, which gained 0.00 eV, and the defect's structures were given the same moves beforehand. The valence-band top and the gap of 1.71 eV are DD-RSH-CAM's by our DFT code for the crystal's own cell, whose atoms were relaxed likewise, but on a k-mesh and with its symmetry kept. That hardly changed the gap. DD-RSH-CAM's share of exact exchange falls from 100% at short range to 9% at long range, which is the inverse of the crystal's electronic permittivity, and is half way between at 0.4 Å.", "A carrier that is widely spread in r²SCAN isn't shown to be localised in the hybrid. In so small a cell such a hole's exchange with itself and the size correction tend to make its level too deep, and it may really be shallow.", "A charge of +1 isn't counted, since its last carriers may belong to the host, and stay near the defect only in so small a cell. But it may be a real state of the defect.", "At each structure's end our DFT code searched for a lower electronic state, with the net spin free. The atoms were held in that search, so it can miss a state that is lower only once they have moved. For the states that count it found none more than 0.03 eV lower.", "With r²SCAN, VASP also relaxed the states that are stable or nearly so in a larger supercell, of 128 atoms whose images lie 16.0 Å apart, and corrected them likewise. That changed their energies by +0.11 eV at +2, +0.14 eV at +1, 0.00 eV at 0 and +0.02 eV at −1. In that cell they and the perfect crystal were last relaxed with four k-points in place of one, which by itself changed their energies by up to 0.01 eV, except that a state with a trapped or a widely spread carrier kept one, and takes that change from a state without it. DD-RSH-CAM wasn't run in that cell, and its energies at those charges are given the same changes. Any other charge takes the change of the nearest one that was repeated.", "As the Fermi level rises through the gap, the defect's charge seems to go from +1 to 0, then −1. (+1/0) isn't settled, and came out 0.09 eV above the valence-band top and 1.62 eV below the conduction-band bottom. (0/−1) lies 0.50 eV above the valence-band top and 1.21 eV below the conduction-band bottom.", "Counting from the valence-band top, the study from r²SCAN's energies, in HSE06's gap of 1.5 eV, has (0/−1) at 0.30 eV. That puts (0/−1) 1.19 eV below HSE06's conduction-band bottom.", "At a charge of −1, it has 4 Ga at 2.54 Å, where As had 4 Ga at 2.46 Å. At a charge of 0, with one unpaired electron and 36% of the atoms' spin on one Sn and one Ga, it has 4 Ga at 2.56 to 2.66 Å, where As had 4 Ga at 2.46 Å. At a charge of +1, with two unpaired electrons, it has 4 Ga at 2.56 to 2.66 Å, where As had 4 Ga at 2.46 Å.", "The defect's own relaxation in DD-RSH-CAM gained 0.06 eV at +3, 0.04 eV at +2, 0.03 eV at +1, 0.02 eV at 0 and 0.00 eV at −1.", "The following capture's numbers are only for information, and aren't settled, since a carrier has a wide orbital, which so small a cell confines. At a charge of 0 the defect can capture an electron from the conduction-band bottom, which frees 1.21 eV. The atoms then move, by 1.7 amu^½ Å in mass-weighted distance, and give 0.19 eV to phonons, so the emission peaks at 1.02 eV. By the forces that set off that motion, the phonons' mean energy is 27 meV, and so the Huang–Rhys factor is 7.0. That makes the band 0.17 eV wide at half its height in the cold, and 0.24 eV at 300 K. The two states' parabolas cross 1.4 eV up, which is the classical barrier to capture without light. Any error in DD-RSH-CAM's gap passes into these energies."]}, "run_times": ["HSE06 single point, with a search for lower states, in our DFT code, 2 runs (64 atoms): 180 to 294 s each on 8 vCPUs (AMD EPYC, Intel Xeon).", "HSE06 relaxation, with a search for lower states, in our DFT code, 7 runs (64 atoms): 117 to 1,231 s each on 8 vCPUs (AMD EPYC, Intel Xeon).", "HSE06 band edges of the host in our DFT code, 2 runs (16 atoms): 17 to 40 s each on 16 vCPUs (AMD EPYC, Intel Xeon).", "HSE06 relaxation of the host's own cell in our DFT code (16 atoms): 37 s on 16 vCPUs (Intel Xeon).", "DD-RSH-CAM single point, with a search for lower states, in our DFT code, 2 runs (64 atoms): 242 to 259 s each on 8 vCPUs (AMD EPYC, Intel Xeon).", "DD-RSH-CAM relaxation, with a search for lower states, in our DFT code, 7 runs (64 atoms): 169 to 1,705 s each on 8 vCPUs (AMD EPYC, Intel Xeon).", "DD-RSH-CAM band edges of the host in our DFT code (16 atoms): 20 s on 16 vCPUs (AMD EPYC).", "DD-RSH-CAM relaxation of the host's own cell in our DFT code (16 atoms): 61 s on 8 vCPUs (AMD EPYC).", "DD-RSH-CAM band edges of the host in our DFT code (16 atoms): 48 s on 8 vCPUs (AMD EPYC).", "HSE06 single point of a reference in our DFT code, 2 runs (2 atoms): 12 to 28 s each on 8 vCPUs (AMD EPYC).", "r²SCAN single point, with a search for lower states, in our DFT code, 3 runs (64 atoms): 52 to 120 s each on 8 vCPUs (AMD EPYC, Intel Xeon).", "r²SCAN single point of a reference in our DFT code, 2 runs (2 atoms): 3 to 5 s each on 8 vCPUs (AMD EPYC)."]}